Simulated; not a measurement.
{"formula": "LaY", "space_group": "R3m", "property": "relaxed structure and formation energy", "method": {"name": "r²SCAN", "program": "dft", "known_error": "On alloys and other crystals with few anions or none in our tests, it missed measured formation enthalpies by 0.05 eV per atom and volumes by 1.5% on average. Its competing phases and elements may have used any of our builds. Put on one zero, their energies agreed within 0.13 meV per atom in nine of ten, but about one magnetic run in fifty ended in another state."}, "notes": ["A learned potential took the relaxation's first steps, and DFT finished it. No distortion of lower symmetry was looked for, except any that an order of spins or orbitals brings, so the crystal may be unstable against one.", "The hull is built from a list of measured and predicted phases of these elements, in the same method. Most of those were relaxed by a learned potential and then loosely by DFT, which in a few left the potential's cell as it was.", "In our tests the cohesive energies of 22 transition metals missed by 0.4 eV per atom on average, and a compound carries its elements' errors in proportion.", "The states at the Fermi level are averaged over about 0.1 eV.", "A label such as La1 counts that element's sites, in the structure's order.", "The formation energy is relative to double hcp La and hcp Y (ferromagnetic in r²SCAN, unlike the real metal; the moments lower that metal by about 40 meV per Y atom).", "The relaxed crystal is itself among the listed phases, one from the Materials Project.", "r²SCAN can give a metal moments that are too large, or that the real one lacks, and can choose the wrong order."], "structure": {"cell": {"a": 3.721, "c": 53.645}, "sites": [["La", "3a", 0, 0, 0], ["La", "3a", 0, 0, 0.111], ["La", "3a", 0, 0, 0.5026], ["Y", "3a", 0, 0, 0.3883], ["Y", "3a", 0, 0, 0.6115], ["Y", "3a", 0, 0, 0.891]], "relaxed_in": "r²SCAN", "before_relaxation": {"source": "a calculated one from the Materials Project", "space_group": "R3m", "cell": {"a": 3.716, "c": 53.824}, "sites": [["La", "3a", 0, 0, 0], ["La", "3a", 0, 0, 0.1109], ["La", "3a", 0, 0, 0.5021], ["Y", "3a", 0, 0, 0.3884], ["Y", "3a", 0, 0, 0.6108], ["Y", "3a", 0, 0, 0.8909]]}}, "values": {"formation_energy_eV_per_atom": 0.002, "energy_above_hull_meV_per_atom": 2, "cohesive_energy_eV_per_atom": 4.02, "band_gap_eV": 0.0, "states_at_fermi_level_per_eV_per_atom": 0.9, "unenhanced_sommerfeld_coefficient_mJ_per_K2_per_mol_of_atoms": 2.13, "density_g_per_cm3": 5.29, "volume_Å3_per_atom": 35.73, "magnetic_order": "ferrimagnetic", "kind_of_order_is_decided_in_this_method": true, "net_moment_μB_per_formula_unit": 0.15, "dimensions_of_bonding": 3, "is_polar": true, "nearest_neighbours_Å": {"Y–Y": 3.6, "La–Y": 3.65}, "neighbours": {"La1": "6 Y (3 at 3.65 and 3 at 3.66 Å) and 6 La at 3.72 Å [cuboctahedron]", "La2": "3 Y at 3.69 Å and 9 La (6 at 3.72 and 3 at 3.79 Å) [anticuboctahedron]", "La3": "3 Y at 3.65 Å and 9 La (6 at 3.72 and 3 at 3.79 Å) [cuboctahedron]", "Y1": "6 La (3 at 3.65 and 3 at 3.69 Å) and 6 Y at 3.72 Å [anticuboctahedron]", "Y2": "9 Y (3 at 3.60 and 6 at 3.72 Å) and 3 La at 3.66 Å [anticuboctahedron]", "Y3": "9 Y (3 at 3.60 and 6 at 3.72 Å) and 3 La at 3.65 Å [anticuboctahedron]"}, "lowest_mixture_of_other_formulas": [{"formula": "La", "share_of_atoms": 0.5}, {"formula": "Y", "share_of_atoms": 0.5}], "energy_above_that_mixture_meV_per_atom": 2}, "measured": ["Measured on LaY (phase not stated): band gap 0 eV (a metal, no gap)."], "notes_on_the_results": {"notes": ["Another structure of this formula, one from the Materials Project in space group R3m too but with its atoms arranged differently, lies 27 meV per atom above the crystal."]}, "run_times": {"relaxation_and_ground_state": ["The learned potential PET-MAD, first guess at the structure, which DFT may not use (6 atoms): 11 s on 4 vCPUs (Intel Xeon).", "r²SCAN single point, 13 runs (6 atoms): from 18 s (256 k-points, light settings) to 2.1 min (256 k-points, spin-polarised, light settings) on 4 vCPUs (Intel Xeon), summing to 14 min.", "r²SCAN single point, 24 runs (12 atoms, spin-polarised, light settings): from 19 s (121 k-points) to 93 s (200 k-points) on 16 vCPUs (AMD EPYC), summing to 24 min.", "r²SCAN relaxation, 7 runs (spin-polarised): from 25 s (6 atoms, 200 k-points, 5 steps) to 2.1 min (12 atoms, 256 k-points, 2 steps) on 16 vCPUs, summing to 5.9 min.", "r²SCAN single point with band energies (6 atoms, 512 k-points, bands at 148 k-points, spin-polarised): 44 s on 16 vCPUs (AMD EPYC).", "Together these used 9.0 vCPU-hours."]}}